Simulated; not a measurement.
{"formula": "MnNpO4(OH)2", "space_group": "P-1", "property": "relaxed structure and formation energy", "method": {"name": "r²SCAN", "program": "dft", "known_error": "On compounds of Pa to Cm in our tests, with or without rVV10, it missed over 50 measured formation enthalpies by 0.07 to 0.08 eV per atom and 147 volumes by 2.2% on average."}, "notes": ["A learned potential took the relaxation's first steps, and DFT finished it. No distortion of lower symmetry was looked for, except any that an order of spins or orbitals brings, so the crystal may be unstable against one.", "The values with spin–orbit coupling rest on a further run, with no atom moved and the spins started along c. All the others leave it out. With Pa to Cm we haven't tested the coupling's effect on the formation energy against measurement, and it can differ much between functionals and between programs.", "The hull is built from a list of measured and predicted phases of these elements, in the same method. Most of those were relaxed by a learned potential and then loosely by DFT, which in a few left the potential's cell as it was.", "In our tests the cohesive energies of 22 transition metals missed by 0.4 eV per atom on average, and a compound carries its elements' errors in proportion.", "In our tests the cohesive energies of Th to Cm missed by up to 1 eV per atom.", "The formation energy leaves out zero-point energy, which matters with so much hydrogen.", "A label such as O1 counts that element's sites, in the structure's order.", "Our list of phases has no other structure of this formula, so none was compared.", "A partly filled 5f shell has several states in r²SCAN, and a calculation can end in one that is up to 0.1 eV per atom above the lowest, with another gap and another ranking of the magnetic orders.", "The moments on neptunium are the spins alone, without the orbital moment, which opposes the spin and is usually as large or larger. The real moments on neptunium, and their order, may be quite different, or they may vanish.", "Neptunium has no stable isotope, so this crystal is radioactive.", "Its two gaps alone don't show whether spin–orbit coupling has inverted the bands.", "r²SCAN can choose the wrong magnetic order, or give one to a crystal that really has none."], "caution": "Some of these results are doubtful; see the notes after them.", "values": {"formation_energy_eV_per_atom": -1.985, "energy_above_hull_meV_per_atom": 120, "cohesive_energy_eV_per_atom": 4.92, "band_gap_eV": 0.21, "gap_is_direct": false, "least_direct_gap_eV": 0.25, "density_g_per_cm3": 6.07, "volume_Å3_per_atom": 10.68, "magnetic_order": "ferromagnetic", "kind_of_order_is_decided_in_this_method": false, "net_moment_μB_per_formula_unit": 4.0, "formation_energy_with_spin_orbit_eV_per_atom": -2.014, "band_gap_with_spin_orbit_eV": 0.12, "dimensions_of_bonding": 3, "is_polar": false, "nearest_neighbours_Å": {"O–H": 0.97, "Np–O": 1.84, "Mn–O": 1.89}, "neighbours": {"Mn": "6 O (2 at 1.89, 2 at 1.90 and 2 at 2.22 Å) [MnO₆ octahedron, uneven bonds]", "Np": "6 O (2 at 1.84, 2 at 1.97 and 2 at 2.34 Å) [NpO₆ octahedron, uneven bonds, angles 87 to 93°]", "O1": "1 H at 0.97 Å, 1 Mn at 1.90 Å and 1 Np at 2.34 Å", "O2": "1 Np at 1.84 Å and 1 Mn at 2.22 Å", "O3": "1 Mn at 1.89 Å and 1 Np at 1.97 Å", "H": "1 O at 0.97 Å, facing 1 O at 2.20 Å (O–H···O 139°)"}, "shortest_distances_of_other_pairs_Å": {"Mn–Np": 3.66}, "lowest_mixture_of_other_formulas": [{"formula": "NpO3", "space_group": "I4/mcm", "share_of_atoms": 0.4, "formation_energy_eV_per_atom": -2.971, "structure_is_by_analogy": true}, {"formula": "H2O", "space_group": "Cmc2_1", "share_of_atoms": 0.3, "formation_energy_eV_per_atom": -1.045, "structure_is_from": "the Materials Project"}, {"formula": "MnO2", "space_group": "P4_2/mnm", "share_of_atoms": 0.3, "formation_energy_eV_per_atom": -2.008, "structure_is_from": "the Materials Project"}], "energy_above_that_mixture_meV_per_atom": 120}, "structure": {"cell": {"a": 4.919, "b": 5.001, "c": 5.501, "alpha": 63.91, "beta": 66.19, "gamma": 65.98}, "sites": [["Mn", "1a", 0, 0, 0], ["Np", "1h", 0.5, 0.5, 0.5], ["O", "2i", 0.0681, 0.7761, 0.7679], ["O", "2i", 0.2707, 0.5808, 0.2685], ["O", "2i", 0.3584, 0.128, 0.7589], ["H", "2i", 0.1218, 0.2568, 0.213]], "relaxed_in": "r²SCAN", "before_relaxation": {"source": "a calculated one from the Alexandria database", "space_group": "P-1", "cell": {"a": 5.095, "b": 5.13, "c": 5.589, "alpha": 64.22, "beta": 65.62, "gamma": 66.6}, "sites": [["Mn", "1a", 0, 0, 0], ["Np", "1h", 0.5, 0.5, 0.5], ["O", "2i", 0.081, 0.7742, 0.7629], ["O", "2i", 0.2743, 0.5825, 0.273], ["O", "2i", 0.3514, 0.143, 0.7576], ["H", "2i", 0.1033, 0.2585, 0.2211]]}}, "notes_on_the_results": {"notes": ["Through its 6 O, Mn shares corners with 6 Np. Through its 6 O, Np shares corners with 6 Mn.", "The formation energy is relative to antiferromagnetic δ-Mn (lower in r²SCAN than its usual form), α-Np, O₂ molecules and H₂ molecules.", "The magnetic order is undecided, since the lowest states are too close to rank with confidence.", "The gap depends on the order: in r²SCAN and on the same k-points, another state, with opposed spins and no net moment, has a gap that is 0.14 eV wider.", "The band gap is indirect, from the zone-boundary point k = (0.5, 0, 0.5) to the zone-boundary point k = (0, 0.5, 0). Both edges of the gap belong to the majority spin. The least direct gap within one spin lies at the zone-boundary point k = (0.5, 0, 0.5). r²SCAN puts the filled 5f levels of neptunium too high and the empty ones too low, so the real gap may be much wider than r²SCAN's, as it was by 1.5 to 2 eV in our tests of three dioxides. Here k is in the reciprocal axes of the conventional cell."]}, "run_times": {"relaxation_and_ground_state": ["The learned potential PET-OMat, first guess at the structure, which DFT may not use (10 atoms): 8 s on 4 vCPUs (Intel Xeon).", "r²SCAN single point, 5 runs (10 atoms, spin-polarised): from 25 s (5×5×5 k-mesh, light settings) to 37 s (144 k-points, light settings) on 4 vCPUs (Intel Xeon), summing to 2.5 min.", "r²SCAN single point, 15 runs (spin-polarised): from 9 s (20 atoms, 75 k-points, light settings) to 3.6 min (40 atoms, 96 k-points) on 16 vCPUs, summing to 8.2 min.", "r²SCAN relaxation, 2 runs (spin-polarised): 77 s (10 atoms, 180 k-points, 10 steps) and 12 min (40 atoms, 60 k-points, 8 steps) on 16 vCPUs (Intel Xeon).", "r²SCAN single point with band energies, 4 runs (10 atoms, spin-polarised): from 9 s (5×5×5 k-mesh, bands at 21 k-points) to 79 s (384 k-points, bands at 584 k-points) on 16 vCPUs, summing to 2.6 min.", "r²SCAN+SOC single point with band energies, 2 runs (10 atoms, 5×5×5 k-mesh): 55 s (bands at 21 k-points) and 2.0 min (with a search for the band edges over many further k-points) on 16 vCPUs (Intel Xeon).", "Together these used 7.4 vCPU-hours."]}}